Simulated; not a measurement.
{"formula": "Mn2PaNbO8", "space_group": "P1", "property": "effective masses", "method": {"name": "r²SCAN+U without spin–orbit coupling or phonons, as the bare bands' conductivity masses, averaged over each edge's carriers at 300 K", "program": "The DFT code and BoltzTraP2 26.3.1"}, "notes": ["A carrier's mass is the harmonic mean over directions.", "The distance to the next band is the least at one k-point, among the states within 0.1 eV of the edge.", "The moments are held in their order, which a real crystal may have lost at 300 K. Another order, even of nearly the same energy, can halve or double a heavy mass.", "These masses can depend strongly on the U, and with the same U two codes differed by a quarter in one of our tests. Real carriers in such a crystal may hop as small polarons, which are left out.", "In reality an actinide's 5f bands are much changed by spin–orbit coupling and by correlation, which are left out, so the figures for any edge that is made of them are only a rough guide.", "The remaining notes are on the crystal's structure and ground state.", "Few compounds of Pa have been made, so a missing competing phase is likelier than usual.", "In our tests on oxides, the gap in r²SCAN with a U missed measured ones by 0.5 eV on average, and was about as often too wide as too narrow.", "r²SCAN+U can choose the wrong magnetic order, or give one to a crystal that really has none.", "With a U, an order of the d orbitals can distort a crystal far more than it really does."], "caution": "Some of these results are doubtful; see the notes after them.", "values": {"electron_mass_mₑ": 3.5, "electron_masses_by_direction_mₑ": {"at 21° from the normal to the ac plane": 1.7, "at 15° from c": 5.4, "at 20° from a": 11}, "electron_density_of_states_mass_mₑ": 3.6, "effective_density_of_conduction_states_at_300_K_per_cm3": 1.7e+20, "distance_to_the_next_conduction_band_of_its_spin_eV": 0.37, "hole_mass_mₑ": 7.9, "hole_masses_by_direction_mₑ": {"at 19° from the normal to the bc plane": 6.0, "at 12° from b": 7.3, "at 20° from c": 13}, "hole_density_of_states_mass_mₑ": 11, "effective_density_of_valence_states_at_300_K_per_cm3": 8.8e+20, "distance_to_the_next_valence_band_of_its_spin_eV": 0.01}, "structure": {"cell": {"a": 5.001, "b": 5.184, "c": 6.159, "alpha": 110.52, "beta": 111.62, "gamma": 96.22}, "sites": [["Mn", "1a", 0, 0, 0], ["Mn", "1a", 0.2813, 0.8443, 0.5889], ["Pa", "1a", 0.7616, 0.2842, 0.5403], ["Nb", "1a", 0.5731, 0.5795, 0.0835], ["O", "1a", 0.0339, 0.0229, 0.7205], ["O", "1a", 0.1845, 0.5872, 0.8661], ["O", "1a", 0.3885, 0.2852, 0.2073], ["O", "1a", 0.4656, 0.8355, 0.3567], ["O", "1a", 0.5925, 0.2025, 0.829], ["O", "1a", 0.6447, 0.6694, 0.7885], ["O", "1a", 0.8899, 0.9566, 0.2528], ["O", "1a", 0.9407, 0.5205, 0.3534]], "relaxed_in": "r²SCAN+U (U = 1.7 eV on Mn)", "starting_structure": "a calculated one from the Alexandria database"}, "ground_state": {"method": "r²SCAN+U", "program": "dft", "energy_above_hull_meV_per_atom": 68, "magnetic_order": "antiferromagnetic"}, "notes_on_the_results": {"notes": ["The gap of these bands, 1.92 eV, is well under HSE06's, 3.28, but HSE06 can overstate the gaps of such compounds, so either may be the nearer.", "The magnetic cell is twice as large as the crystal's primitive cell. That folds the bands, so the next band can be the same one, brought from another wavevector.", "The remaining notes are on the crystal's structure and ground state.", "The crystal's relaxation moved far from the starting structure.", "The crystal's relaxation began in space group I-4m2 with 12 atoms in the primitive cell, and didn't keep that symmetry."], "on_the_method": {"known_error": "We have no test on magnets or on bands as narrow as its electrons' and holes', whose masses depend strongly on the functional and the U, and whose real carriers often hop as small polarons."}}, "run_times": {"this_property": ["r²SCAN+U single point with band energies, 6 runs (24 atoms, 160 k-points, spin-polarised): from 2.4 min (bands at 1 k-point) to 11 min (bands at 303 k-points) on 16 vCPUs (Intel Xeon), summing to 35 min.", "BoltzTraP2, band interpolation and Boltzmann transport (24 atoms, 14 bands, 548 irreducible k-points): 17 s on 4 vCPUs (AMD EPYC).", "Together these used 9.3 vCPU-hours."]}}